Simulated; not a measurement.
{"formula": "Cs3SiF7", "space_group": "P4/mbm", "property": "Bader charges", "method": {"name": "r²SCAN, with Bader's analysis of the density", "program": "our DFT code", "known_error": "In our tests on over 100 crystals, our DFT code's and VASP's mean charges of an element differed by 0.01 e in the median, and by about 0.3 e at most, in perchlorates, where our DFT code's match a calculation with all the electrons."}, "notes": ["A Bader charge is not an oxidation state: in a salt it's usually smaller, and in an alloy it also counts how the atoms share the space.", "Our own script averages the atoms' charges, and gives any maximum of the density on a bond between two like atoms of a non-metal or metalloid to those atoms.", "The remaining notes are on the crystal's structure and ground state.", "The gap of a halide in r²SCAN is typically 25 to 35% too narrow, by our tests."], "values": {"mean_charges_e": {"Cs": 0.93, "Si": 3.41, "F": -0.88}, "mean_basin_volumes_Å3": {"Cs": 34.2, "Si": 2.3, "F": 15.1}}, "structure": {"cell": {"a": 8.256, "c": 6.175}, "sites": [["Cs", "2a", 0, 0, 0], ["Cs", "4h", 0.1935, 0.6935, 0.5], ["Si", "2d", 0, 0.5, 0], ["F", "2b", 0, 0, 0.5], ["F", "4g", 0.1452, 0.6452, 0], ["F", "8k", 0.3973, 0.8973, 0.1953]], "relaxed_in": "r²SCAN", "starting_structure": "a measured one from the Crystallography Open Database"}, "ground_state": {"method": "r²SCAN", "program": "our DFT code", "energy_above_hull_meV_per_atom": 0, "magnetic_order": "none"}, "run_times": {"this_property": ["Our DFT code, r²SCAN single point with Bader charges (22 atoms, 96 k-points): 42 s on 4 vCPUs (AMD EPYC)."]}}